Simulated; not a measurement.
{"formula": "MnHf3Se8", "space_group": "R-3m", "property": "relaxed structure and formation energy", "method": {"name": "r²SCAN+rVV10", "program": "dft", "known_error": "On layered crystals in our tests, it missed measured formation enthalpies by 0.08 eV per atom and volumes by 1.9% on average. Its competing phases and elements may have used any of our builds. Put on one zero, their energies agreed within 0.13 meV per atom in nine of ten, but about one magnetic run in fifty ended in another state."}, "notes": ["A learned potential took the relaxation's first steps, and DFT finished it. No distortion of lower symmetry was looked for, except any that an order of spins or orbitals brings, so the crystal may be unstable against one.", "The values with spin–orbit coupling rest on a further run, with no atom moved and the spins started along c. All the others leave it out.", "The hull is built from a list of measured and predicted phases of these elements, in the same method. Most of those were relaxed by a learned potential and then loosely by DFT, which in a few left the potential's cell as it was.", "In our tests the cohesive energies of 22 transition metals missed by 0.4 eV per atom on average, and a compound carries its elements' errors in proportion.", "The states at the Fermi level are averaged over about 0.1 eV.", "A label such as Se1 counts that element's sites, in the structure's order.", "Our list of phases has no other structure of this formula, so none was compared.", "Without a U, r²SCAN+rVV10 can turn an insulating sulfide or selenide with moments into a metal, as r²SCAN did GaV₄S₈ in our tests, though most such metals had no gap in HSE06 either.", "r²SCAN+rVV10 can give a metal moments that are too large, or that the real one lacks, and can choose the wrong order."], "structure": {"cell": {"a": 7.388, "c": 18.908}, "sites": [["Mn", "3a", 0, 0, 0], ["Hf", "9e", 0.5, 0, 0], ["Se", "6c", 0, 0, 0.25], ["Se", "18h", 0.1597, 0.8403, 0.081]], "relaxed_in": "r²SCAN+rVV10", "before_relaxation": {"source": "a calculated one from the Alexandria database", "space_group": "C2/m", "cell": {"a": 12.822, "b": 7.414, "c": 8.232, "beta": 121.73}, "sites": [["Mn", "2a", 0, 0, 0], ["Hf", "2b", 0, 0.5, 0], ["Hf", "4e", 0.25, 0.25, 0], ["Se", "4i", 0.2334, 0, 0.2204], ["Se", "4i", 0.256, 0, 0.7713], ["Se", "8j", 0.005, 0.2384, 0.7797]]}}, "values": {"formation_energy_eV_per_atom": -1.28, "energy_above_hull_meV_per_atom": 50, "cohesive_energy_eV_per_atom": 5.04, "band_gap_eV": 0.0, "states_at_fermi_level_per_eV_per_atom": 0.16, "unenhanced_sommerfeld_coefficient_mJ_per_K2_per_mol_of_atoms": 0.37, "density_g_per_cm3": 6.81, "volume_Å3_per_atom": 24.83, "magnetic_order": "ferromagnetic", "kind_of_order_is_decided_in_this_method": true, "net_moment_μB_per_formula_unit": 3.07, "formation_energy_with_spin_orbit_eV_per_atom": -1.281, "band_gap_with_spin_orbit_eV": 0.0, "states_at_fermi_level_with_spin_orbit_per_eV_per_atom": 0.17, "dimensions_of_bonding": 2, "is_polar": false, "nearest_neighbours_Å": {"Mn–Se": 2.55, "Hf–Se": 2.65}, "neighbours": {"Mn": "6 Se at 2.55 Å [MnSe₆ octahedron]", "Hf": "6 Se (2 at 2.65 and 4 at 2.66 Å) [HfSe₆ octahedron]", "Se1": "3 Hf at 2.65 Å", "Se2": "1 Mn at 2.55 Å and 2 Hf at 2.66 Å"}, "shortest_distances_of_other_pairs_Å": {"Mn–Hf": 3.69, "Hf–Hf": 3.69}, "lowest_mixture_of_other_formulas": [{"formula": "HfSe2", "space_group": "P-3m1", "share_of_atoms": 0.75, "formation_energy_eV_per_atom": -1.545, "structure_is_from": "the Materials Project"}, {"formula": "MnSe2", "space_group": "P-3m1", "share_of_atoms": 0.25, "formation_energy_eV_per_atom": -0.685, "structure_is_by_analogy": true}], "energy_above_that_mixture_meV_per_atom": 50}, "notes_on_the_results": {"notes": ["The crystal's relaxation began in space group C2/m with 12 atoms in the primitive cell, and ended within 0.03 Å of the higher symmetry of space group R-3m.", "Through its 6 Se, Mn shares edges with 6 Hf. Through its 6 Se, Hf shares edges with 2 Mn and 4 Hf.", "The strongest bonds, judged by their lengths, form layers, and the shortest contact between those is Se–Se at 3.79 Å.", "The formation energy is relative to antiferromagnetic δ-Mn (lower in r²SCAN+rVV10 than its usual form), hcp Hf and trigonal Se.", "The MnSe₂ in the mixture lies 50 meV per atom below a measured form, which is in space group Pa-3 (COD 1010097)."]}, "run_times": {"relaxation_and_ground_state": ["The learned potential PET-OMat, first guess at the structure, which DFT may not use (12 atoms): 8 s on 4 vCPUs (Intel Xeon).", "r²SCAN+rVV10 single point (12 atoms, 36 k-points, spin-polarised): 23 s on 4 vCPUs (AMD EPYC).", "r²SCAN+rVV10 single point, 14 runs (spin-polarised, light settings): from 10 s (12 atoms, 6×6×6 k-mesh) to 96 s (48 atoms, 64 k-points) on 16 vCPUs (AMD EPYC), summing to 6.8 min.", "r²SCAN+rVV10 relaxation, 8 runs (spin-polarised): from 14 s (12 atoms, 5×5×5 k-mesh, 2 steps) to 6.7 min (48 atoms, 108 k-points, 2 steps) on 16 vCPUs (AMD EPYC), summing to 16 min.", "r²SCAN+rVV10 single point with band energies, 2 runs (12 atoms, 432 k-points, spin-polarised): 22 s (bands at 3 k-points) and 46 s (bands at 101 k-points) on 16 vCPUs (AMD EPYC).", "r²SCAN+rVV10 single point with density of states (12 atoms, 4×4×4 k-mesh, 8×8×8 k-mesh for the density of states, spin-polarised): 20 s on 16 vCPUs (AMD EPYC).", "r²SCAN+rVV10+SOC single point with density of states (12 atoms, 4×4×4 k-mesh, 8×8×8 k-mesh for the density of states): 46 s on 16 vCPUs (AMD EPYC).", "Together these used 6.8 vCPU-hours."]}}